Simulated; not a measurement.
{"formula": "Bi2ZnZrO6", "space_group": "R3", "property": "point defect", "of": {"defect": "Bi on Zn's site"}, "method": {"name": "r²SCAN supercell at one k-point, searched from several starting structures in PBEsol, corrected for its size, and set against HSE06's band edges", "program": "VASP 6.6.1, with our DFT code for the band edges and the permittivity, and pydefect 0.10.1 for the correction"}, "notes": ["Charges from +3 to −1 were calculated, in a supercell of 60 atoms whose images lie 10.0 Å apart. There, at one mean-value k-point, away from Γ, VASP relaxed 19 defect structures with PBEsol, and then, with r²SCAN, the best at each charge that the defect held. A relaxation stops, often at its first step in the second functional, once it is predicted to gain under 4 meV more in the first or 8 meV in the second, and that gain is counted. One that runs out of steps may have up to 50 meV left. The size correction (after Kumagai and Oba) uses a static permittivity of 26 to 39 by axis.", "Only the nearest neighbours are listed, so longer bonds may be left out. In such a compound of Bi, HSE06's gap may be too wide as well as too narrow, and the levels' depths err with it. The edges' error also passes into the formation energies of charged states, and of those with a shallow or localised carrier.", "The remaining notes are on the crystal's structure and ground state.", "With spin–orbit coupling a gap in r²SCAN is usually too narrow, so it needn't be nearer the real one than the gap without."], "caution": "Some of these results are doubtful; see the notes after them.", "structure": {"cell": {"a": 5.761, "c": 14.417}, "sites": [["Bi", "3a", 0, 0, 0], ["Bi", "3a", 0, 0, 0.4999], ["Zn", "3a", 0, 0, 0.2215], ["Zr", "3a", 0, 0, 0.7154], ["O", "9b", 0.0991, 0.3549, 0.7763], ["O", "9b", 0.0974, 0.7345, 0.2766]], "relaxed_in": "r²SCAN", "starting_structure": "a calculated one from the Alexandria database"}, "values": {"host_band_gap_eV": 4.26, "stable_charges": [1, -1], "further_charges_may_be_stable": true, "transition_levels": [{"charges": "+1/-1", "above_valence_band_eV": 3.16, "below_conduction_band_eV": 1.1}], "formation_energy_with_fermi_level_at_valence_band_top_eV": {"+1": -1.98, "0": 1.45, "-1": 4.33}, "formation_energy_with_fermi_level_in_mid_gap_eV": 0.15, "growth_for_these_energies": {"favours_the_defect": "most", "chemical_potentials_from_elements_at_0_K_eV": {"Bi": 0.0, "Zn": -1.13}, "in_equilibrium_with": ["the phases into which the crystal would decompose, in its place", "elemental Bi", "solid Bi₂O₃ from the Materials Project", "solid ZnO from the Materials Project"]}, "opposite_growth": {"chemical_potentials_from_elements_at_0_K_eV": {"Bi": -1.56, "Zn": -2.17}, "in_equilibrium_with": ["the phases into which the crystal would decompose, in its place", "O₂ gas at 1000 K and 1 bar", "solid Bi₂O₃ from the Materials Project", "solid ZnO from the Materials Project"], "adds_to_formation_energy_eV": 0.52}}, "ground_state": {"method": "r²SCAN", "program": "our DFT code", "energy_above_hull_meV_per_atom": 74, "magnetic_order": "none"}, "notes_on_the_results": {"notes": ["Aligned by the mean electrostatic potential, HSE06's valence-band top lies 0.63 eV below r²SCAN's, and its conduction-band bottom 0.19 eV above r²SCAN's, whose gap is 3.45 eV with the supercell's settings. These values leave out spin–orbit coupling, which narrows the ground state's gap by 0.44 eV. Unless it is said below, a deep level stays put while those edges move, so its depth changes by that edge's shift.", "The level (+1/−1) takes more than one electron at once (negative U), and there the charge 0 lies 0.28 eV higher.", "At a charge of +3, it has 6 O at 2.08 to 2.15 Å, where Zn had 6 O at 2.04 to 2.29 Å. At a charge of +1, it has 6 O at 2.30 to 2.33 Å, where Zn had 6 O at 2.04 to 2.29 Å. At a charge of −1, it has 6 O at 2.31 to 2.38 Å, where Zn had 6 O at 2.04 to 2.29 Å, and lies 0.4 Å off the site, and 3 O atoms have moved 0.7 to 0.9 Å off their sites.", "These energies put the crystal 74 meV per atom above its competing phases of other formulas, so it is taken as level with them, which narrows the chemical potentials' range or fixes them.", "The following capture's numbers are only for information, and aren't settled, since the energy of one of its two charges isn't. At a charge of +3 the defect can capture an electron from the conduction-band bottom, which frees 2.85 eV. The atoms then move, by 3.9 amu^½ Å in mass-weighted distance, and give 1.16 eV to phonons, so the emission peaks at 1.70 eV. Of that relaxation, 0.28 eV is the correction for the cell's size, mostly for the ions' polarisation beyond it. The motion and its forces are only those within the cell. By the forces that set off that motion, the phonons' mean energy is 74 meV, and so the Huang–Rhys factor is 16. That makes the band 0.69 eV wide at half its height in the cold, and 0.73 eV at 300 K. The two states' parabolas cross 0.62 eV up, which is the classical barrier to capture without light. Any error in HSE06's gap passes into these energies. This capture is at the level (+3/+2), 1.41 eV above the valence-band top and 2.85 eV below the conduction-band bottom. That isn't among the levels above, since the state at a charge of +2 misses being stable by 0.16 eV where it comes nearest. In that state, with one unpaired electron and 65% of the atoms' spin on three O and one Bi, it has 6 O at 2.21 to 2.26 Å, where Zn had 6 O at 2.04 to 2.29 Å.", "At a charge of +3, but for the move of the valence-band top to HSE06's, holes are bound hardly more deeply than in the perfect crystal, if at all, and may lie on the host. So that charge isn't counted. Whether a charge more positive than +1 is stable isn't known, since that turns on an energy that this method can't give.", "These numbers aren't settled, and are only for information. With the Fermi level at the valence-band top, the formation energy came out at −4.49 eV at a charge of +3 and −3.08 eV at +2. Counted from the valence-band top, the runs put the level (+3/+1) at 1.25 eV.", "O₂ is taken as no richer than at 1000 K and 1 bar, and all else is at 0 K. With the Fermi level less than 1.98 eV above the valence-band top its energy is below zero, so it would form until it had pushed the Fermi level back. No growth is in equilibrium with so unstable a crystal. Its own atoms' chemical potentials are on average 0.07 eV higher than those that are used, and one element's may be many times that, which would shift the formation energies, but not the levels.", "The remaining notes are on the crystal's structure and ground state.", "Without spin–orbit coupling, a wide gap in r²SCAN of an oxide of Bi is typically within about 10% of the measured edge of absorption."], "on_the_method": {"known_error": "This sort of defect wasn't checked systematically, but donors' levels deeper than 0.1 eV were 0.4 eV from measured ones on average, and anion vacancies' 0.6 eV; formation energies were 0.5 eV off for Schottky and Frenkel pairs, nearly all in halides, and a like calculation of neutral oxygen vacancies was 0.8 eV off."}}, "run_times": {"this_property": ["Our DFT code, r²SCAN single point (10 atoms, 4×4×4 k-mesh): 6 s on 4 vCPUs (AMD EPYC).", "Our DFT code, HSE06 single point with band energies (10 atoms, 50 k-points, bands at 2 k-points): 28 s on 16 vCPUs (Intel Xeon).", "Our DFT code, r²SCAN single point with band energies (10 atoms, 5×5×5 k-mesh, bands at 4 k-points): 9 s on 4 vCPUs (AMD EPYC).", "Our DFT code, r²SCAN DFPT Γ-point phonons, permittivity and Born charges with their ground state (10 atoms, 4×4×4 k-mesh, further k-points of its own for the field's response): 21 s on 16 vCPUs (AMD EPYC).", "pydefect, finite-size charge corrections, 22 runs: 2 to 3 s each on 4 vCPUs, summing to 50 s.", "Its runs, timed or not, include those on the perfect crystal, and any on an element, but not those behind its hull of competing phases."]}}